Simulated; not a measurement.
{"formula": "Bi24V2O41", "space_group": "P222", "property": "band gap under pressure", "method": {"name": "r²SCAN, from cells of slightly less and more volume with the shape and atoms relaxed, at 0 K", "program": "dft", "known_error": "In our tests of r²SCAN on nine mostly stiff crystals without moments, the gap's dE/d ln V was on average 1.0 eV from the measured one and its dE/dP 7 meV per GPa, though a soft crystal's error per GPa can be many times that."}, "notes": ["The slopes leave out spin–orbit coupling, which can change them.", "The remaining notes are on the crystal's structure and ground state.", "With spin–orbit coupling a gap in r²SCAN is usually too narrow, so it needn't be nearer the real one than the gap without."], "caution": "The crystal's structure or ground state is in some doubt; see the notes after the results.", "values": {"gap_slope_with_pressure_meV_per_GPa": -51.2, "gap_slope_with_log_volume_eV": 2.89, "least_direct_gap_slope_with_log_volume_eV": null, "hydrostatic_bulk_modulus_GPa": 56.5}, "structure": {"cell": {"a": 10.271, "b": 10.265, "c": 10.322}, "sites": [["Bi", "4u", 0.0288, 0.3191, 0.8233], ["Bi", "4u", 0.1763, 0.0274, 0.6769], ["Bi", "4u", 0.1788, 0.3234, 0.4719], ["Bi", "4u", 0.3217, 0.4812, 0.1696], ["Bi", "4u", 0.3359, 0.1663, 0.9817], ["Bi", "4u", 0.4745, 0.1791, 0.3214], ["V", "1a", 0, 0, 0], ["V", "1h", 0.5, 0.5, 0.5], ["O", "1b", 0.5, 0, 0], ["O", "4u", 0.0079, 0.2563, 0.3662], ["O", "4u", 0.0951, 0.0959, 0.0983], ["O", "4u", 0.1333, 0.4917, 0.7586], ["O", "4u", 0.2032, 0.2, 0.796], ["O", "4u", 0.2443, 0.1344, 0.5073], ["O", "4u", 0.2632, 0.3692, 0.0038], ["O", "4u", 0.2993, 0.2998, 0.2986], ["O", "4u", 0.3655, 0.0082, 0.2609], ["O", "4u", 0.4033, 0.402, 0.5946], ["O", "4u", 0.4962, 0.2479, 0.8679]], "relaxed_in": "r²SCAN", "starting_structure": "a calculated one from the Materials Project"}, "ground_state": {"method": "r²SCAN", "program": "dft", "energy_above_hull_meV_per_atom": 0, "band_gap_eV": 2.15, "band_gap_with_spin_orbit_eV": 1.86, "magnetic_order": "none"}, "notes_on_the_results": {"notes": ["With 2% less and more volume (steps of 0.02 in ln V), and the shape and atoms relaxed, the pressure changes by +1.19 and −1.07 GPa, which is a bulk modulus of 56.5 GPa. Each 1% of volume changes a by 0.34%, b by 0.28% and c by 0.37%.", "The r²SCAN gap changes by −59 meV when squeezed and by +57 meV when stretched, so dE/d ln V is 2.89 eV and dE/dP is −51.2 meV per GPa.", "The least direct gap is given no slope, since the cell folds the bands of a smaller one.", "The remaining notes are on the crystal's structure and ground state.", "The ground state's band edges weren't searched for again with spin–orbit coupling, so its gap with that may be too wide.", "Without spin–orbit coupling, a wide gap in r²SCAN of an oxide of Bi is typically within about 10% of the measured edge of absorption."]}, "run_times": {"this_property": ["r²SCAN relaxation in a fixed cell, 6 runs (67 atoms, 36 k-points): from 1.7 min (1 step) to 4.7 min (6 steps) on 16 vCPUs (Intel Xeon), summing to 21 min.", "r²SCAN single point with band energies, 3 runs (67 atoms, 3×3×3 k-mesh, bands at 66 k-points): 3.0 to 4.0 min each on 16 vCPUs (Intel Xeon), summing to 11 min.", "Together these used 8.5 vCPU-hours."]}}